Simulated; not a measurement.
{"formula": "Nb3Al", "space_group": "Pm-3n", "property": "a structure, formation energy and energy above competing phases from up to four learned potentials", "method": {"name": "a look by learned potentials, starting from the crystal as relaxed in r²SCAN", "program": "UPET 0.3.1; MACE 0.3.16; ASE 3.30", "run_in": "the learned potential PET-MAD", "as_run": ["Learned potentials relaxed the crystal again, with its symmetry kept, so the structure and all values here come from their relaxations and not from DFT's. They give no moments and no gap. This is PET-MAD's structure."], "in_general": "Up to four learned potentials, and not DFT, relax the crystal, its elements and its likeliest competing phases: PET-MAD 1.6 and PET-OMATPES, which learned r²SCAN, and PET-OMat and MACE-MPA-0, which learned PBE. The first that suits it gives the values. None has dispersion or tells magnetic orders apart. For nine in ten dense, nonmagnetic crystals, volume was within 1% of r²SCAN's, and energy above competing phases within 25 meV per atom. ASE relaxes each structure, and our own scripts compare their energies. A gas is taken as a solid, with a fixed correction to r²SCAN's gas in the potentials that learned that functional."}, "notes": ["potential | learned from | space group | volume (Å³ per atom) | formation energy (eV per atom) | height above the lowest mixture (meV per atom)", "Fixed settings of the potentials' relaxations of a crystal and its competing phases, unless a run says otherwise: BFGS moves the atoms and the cell together, in steps of up to 0.15 Å, until the forces are under 0.003 eV/Å or ten energies in a row lie within 0.04 meV per atom. It stops after 300 steps, or fewer in a cell of over 20 atoms, and has then settled only if its energy moved by under 2 meV per atom in the last fifth of those steps."], "values": {"volume_in_a_learned_potential_at_its_own_relaxed_structure_in_Å³_per_atom": 17.52, "formation_energy_in_a_learned_potential_at_its_own_relaxed_structures_in_eV_per_atom": -0.23, "energy_above_competing_phases_in_a_learned_potential_at_its_own_relaxed_structures_in_meV_per_atom": 27}, "structure": {"cell": {"a": 5.184}, "sites": [["Nb", "6c", 0.25, 0, 0.5], ["Al", "2a", 0, 0, 0]], "relaxed_in": "r²SCAN", "starting_structure": "a calculated one from the Materials Project"}, "notes_on_the_results": {"notes": ["Learned potentials relaxed the crystal again, with its symmetry kept, so the structure and all values here come from their relaxations and not from DFT's. They give no moments and no gap. This is PET-MAD's structure.", "Relaxed Nb₃Al: space group Pm-3n, 8 atoms in the primitive cell, 17.52 Å³ per atom, 7.24 g/cm³", "{\"group\": \"Pm-3n\", \"cell\": {\"a\": 5.194}, \"sites\": [[\"Nb\", \"6c\", 0.25, 0, 0.5], [\"Al\", \"2a\", 0, 0, 0]]}", "Neighbours: Nb has 10 Nb (2 at 2.60 and 8 at 3.18 Å) and 4 Al at 2.90 Å. Al has 12 Nb at 2.90 Å [icosahedron].", "PET-MAD | r²SCAN | Pm-3n | 17.52 | −0.230 | 27", "PET-OMATPES | r²SCAN | Pm-3n | 17.63 | −0.225 | 26", "PET-OMat | PBE | Pm-3n | 17.71 | −0.178 | 34", "MACE-MPA-0 | PBE | Pm-3n | 17.64 | −0.208 | 30", "Each potential's energies are on its own scale. It relaxed the elements too, and the listed phases that were likeliest to compete: 4 compounds of other formulas. In PET-MAD the energy above these competing phases is 27 meV per atom, which is the height above the mixture.", "In each potential, the lowest mixture is 75% Nb₂Al (from the Materials Project, space group P4_2/mnm) and 25% elemental Nb (space group Im-3m), by atoms.", "Relaxing the crystal took 2 steps in PET-MAD, 3 steps in PET-OMATPES (from PET-MAD's result), 3 steps in PET-OMat and 2 steps in MACE-MPA-0."]}, "run_times": {"this_calculation": ["The learned potentials MACE-MPA-0, PET-MAD, PET-OMat and PET-OMATPES, relaxation in each, 9 runs: from 10 s (8 atoms) to 32 s (30 atoms) on 4 vCPUs, summing to 3.4 min."]}}